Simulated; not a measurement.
{"formula": "C12H16N6O20Zn", "space_group": "P-1", "property": "orbital make-up of the electronic states", "method": {"name": "r²SCAN+rVV10, with Löwdin's projections of the states", "program": "our DFT code", "known_error": "In our tests on 61 crystals, our DFT code and VASP agreed within 0.05 eV on a centre and 1 point on a share nine times in ten, but another choice of orbitals often changes a share by 10 to 60% of itself, and typically moves a centre by 0.1 eV, or by 0.3 for an early metal's d and 0.7 for a metal's p."}, "notes": ["Our DFT code projects the states on free atoms' orbitals, made orthogonal by Löwdin's method, and our own script averages over energy, so counts and shares are approximate.", "A shell's centre is the mean energy of the middle 80% of its filled states, over all its element's atoms, and its marks are the means around their 10% and 90% points. Its count includes its share of the bonds, so a formally empty shell has one too.", "What a shell has below the lowest energy that is counted, as in the 2s bands of N, O and F, is left out, so its count can be short.", "In our tests against measurement (in arXiv:1505.05245 and arXiv:2007.11150), r²SCAN put the d states of Zn and Cd 1.6 to 3.2 eV too high.", "Energies are from the valence-band top, and states are counted down to −12 eV, or −17 for Zn 3d. A shell may have gaps between its marks, so its centre is a mean and needn't be a level. Weight in a distant band can pull a mark far out, and the centre too.", "The shares of the highest filled and the lowest empty state are means over any states that are degenerate with them. Those within 0.3 eV can differ, since a flatter band nearby can outweigh that state.", "The rest of the states lies in shells that aren't named, such as most elements' outer s, or in no orbital, as between the atoms. Most metals' empty p shells aren't projected on, so their neighbours' counts and shares take in part of that weight.", "The remaining notes are on the crystal's structure and ground state.", "In a crystal of molecules, the gap in r²SCAN+rVV10 was typically 35 to 45% narrower than by G₀W₀ in our tests."], "structure": {"cell": {"a": 7.614, "b": 8.176, "c": 8.701, "alpha": 90.31, "beta": 81.14, "gamma": 73.45}, "sites": [["Zn", "1a", 0, 0, 0], ["C", "2i", 0.2866, 0.5116, 0.6501], ["C", "2i", 0.3162, 0.6645, 0.6026], ["C", "2i", 0.4003, 0.4132, 0.7438], ["C", "2i", 0.4235, 0.3826, 0.2637], ["C", "2i", 0.4449, 0.543, 0.2033], ["C", "2i", 0.4594, 0.7187, 0.6464], ["O", "2i", 0.0159, 0.9948, 0.7561], ["O", "2i", -0.0018, 0.7422, 0.0237], ["O", "2i", 0.0664, 0.7223, 0.4732], ["O", "2i", 0.1379, 0.4213, 0.1886], ["O", "2i", 0.2511, 0.8829, 0.4376], ["O", "2i", 0.2801, 0.9135, 0.9527], ["O", "2i", 0.295, 0.1648, 0.2325], ["O", "2i", 0.3026, 0.1825, 0.6868], ["O", "2i", 0.342, 0.6342, 0.1199], ["O", "2i", 0.4107, 0.1893, 0.9026], ["N", "2i", 0.2027, 0.7628, 0.4992], ["N", "2i", 0.277, 0.3181, 0.2257], ["N", "2i", 0.3692, 0.2515, 0.7794], ["H", "2i", 0.0267, 0.3173, 0.0642], ["H", "2i", 0.0892, 0.0695, 0.7163], ["H", "2i", 0.0935, -0.0268, 0.2951], ["H", "2i", 0.1088, 0.6701, 0.0595], ["H", "2i", 0.1764, 0.4692, 0.6137], ["H", "2i", 0.3447, 1.0011, 0.9424], ["H", "2i", 0.3381, 0.8269, 0.021], ["H", "2i", 0.4812, 0.8383, 0.6086]], "relaxed_in": "r²SCAN+rVV10", "starting_structure": "a measured one from the Crystallography Open Database"}, "values": {"filled_shells": {"Zn 3d": {"electrons_per_atom": 10.0, "centre_eV": -3.74, "lower_mark_eV": -5.4, "upper_mark_eV": -1.5}, "C 2p": {"electrons_per_atom": 2.4, "centre_eV": -5.14, "lower_mark_eV": -8.9, "upper_mark_eV": -1.0}, "O 2p": {"electrons_per_atom": 4.6, "centre_eV": -3.82, "lower_mark_eV": -8.2, "upper_mark_eV": -1.1}, "N 2p": {"electrons_per_atom": 1.8, "centre_eV": -7.88, "lower_mark_eV": -8.8, "upper_mark_eV": -6.4}, "H 1s": {"electrons_per_atom": 0.4, "centre_eV": -6.93, "lower_mark_eV": -8.7, "upper_mark_eV": -4.2}}, "shares_within_0.3_eV_of_the_valence_band_top_percent": {"C 2p": 53, "O 2p": 44, "N 2p": 2, "the rest": 1}, "shares_within_0.3_eV_of_the_conduction_band_bottom_percent": {"O 2p": 42, "C 2p": 29, "N 2p": 25, "the rest": 3}, "shares_of_the_highest_filled_state_percent": {"C 2p": 54, "O 2p": 43, "N 2p": 2, "the rest": 1}, "shares_of_the_lowest_empty_state_percent": {"O 2p": 42, "C 2p": 31, "N 2p": 24, "the rest": 2}}, "ground_state": {"method": "r²SCAN+rVV10", "program": "our DFT code", "energy_above_hull_meV_per_atom": 485, "magnetic_order": "none"}, "notes_on_the_results": {"notes": ["The remaining notes are on the crystal's structure and ground state.", "Its volume ends 8% smaller than in the measured structure from which it began. The calculation leaves out thermal and zero-point expansion."]}, "run_times": {"this_property": ["Our DFT code, r²SCAN+rVV10 single point with density of states (55 atoms, 48 k-points, 392-point k-mesh for the density of states): 4.2 min on 16 vCPUs (Intel Xeon)."]}}